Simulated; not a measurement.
{"formula": "IrAu3Zn6", "space_group": "P2_1/m", "property": "plasma frequency and Fermi velocity", "method": {"name": "r²SCAN", "program": "The DFT code and BoltzTraP2 26.3.1", "known_error": "In our tests on 28 metals, its plasma frequencies missed the measured ones by 13% in the median and were mostly too high, most of all in the magnets Fe and FeSn, at 1.7 and 2.6 times the measured."}, "notes": ["The sums over the Fermi surface are at 300 K, without spin–orbit coupling. The plasma frequency is Drude's, unscreened. All electrons are taken to have one mean free path λ, which isn't calculated. Correlations that make electrons heavier are left out."], "caution": "Some of these results are doubtful; see the notes after them.", "values": {"plasma_frequency_eV": 5.28, "rms_fermi_velocity_1e5_m_per_s": 8.01, "resistivity_times_mean_free_path_1e-16_ohm_m2": 15.0, "lowest_plasma_frequency_eV": 4.22, "highest_plasma_frequency_eV": 5.78, "resistivity_times_mean_free_path_along_best_axis_1e-16_ohm_m2": 13.1, "resistivity_times_mean_free_path_along_worst_axis_1e-16_ohm_m2": 21.1}, "structure": {"cell": {"a": 8.129, "b": 4.103, "c": 9.086, "beta": 97.51}, "sites": [["Ir", "2e", 0.0469, 0.25, 0.3804], ["Au", "2e", 0.2473, 0.25, 0.0136], ["Au", "2e", 0.4648, 0.25, 0.6025], ["Au", "2e", 0.6551, 0.25, 0.2085], ["Zn", "2e", 0.1467, 0.25, 0.6737], ["Zn", "2e", 0.3406, 0.25, 0.3063], ["Zn", "2e", 0.5462, 0.25, 0.9032], ["Zn", "2e", 0.7744, 0.25, 0.5055], ["Zn", "2e", 0.8694, 0.25, 0.7924], ["Zn", "2e", 0.9449, 0.25, 0.0979]], "relaxed_in": "r²SCAN", "starting_structure": "a calculated one from the Alexandria database"}, "ground_state": {"method": "r²SCAN", "program": "dft", "energy_above_hull_meV_per_atom": 47, "magnetic_order": "none"}, "notes_on_the_results": {"notes": ["The plasma frequency is 5.78 eV along b, 5.69 at 9° from the normal to the bc plane and 4.22 at 9° from c, with a root mean square of 5.28. On their own k-mesh, these sums have 0.25 states per eV and atom at the Fermi level.", "The resistivity times λ is 13.1 × 10⁻¹⁶ Ω m² at 8° from the normal to the bc plane, 13.2 along b and 21.1 at 8° from c, with a harmonic mean of 15.0.", "A check of the slopes at some points suggests that the interpolation makes the plasma frequency about 3% too low."]}, "run_times": {"this_property": ["r²SCAN single point with band energies, 25 runs (20 atoms, 150 k-points): from 27 s (bands at 72 k-points) to 2.5 min (bands at 943 k-points) on 16 vCPUs, summing to 36 min.", "BoltzTraP2, band interpolation and Boltzmann transport, 4 runs (20 atoms, 8 bands): from 5 s (72 irreducible k-points) to 12 s (1,392 irreducible k-points) on 4 vCPUs (AMD EPYC), summing to 28 s.", "BoltzTraP2, band interpolation and Boltzmann transport, 2 runs (20 atoms, 8 bands): 33 s (3,876 irreducible k-points) and 4.9 min (10,373 irreducible k-points) on 32 vCPUs (AMD EPYC).", "Together these used 12 vCPU-hours."]}}